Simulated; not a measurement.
{"formula": "YZn3Ga", "space_group": "I4mm", "property": "phonon-limited electrical resistivity", "method": {"name": "An attempt at harmonic phonons and their coupling to the electrons by linear response in r²SCAN, without spin–orbit coupling, and then at the Boltzmann equation, whose result our own script scales to the converged plasma energy", "program": "dft"}, "notes": ["The DFT code relaxed the crystal again in r²SCAN, where its volume is the same. Linear response gave its harmonic phonons and their coupling to the electrons, on a mesh that stands for a supercell 12 Å wide. The electrons' smearing of 0.4 eV, with which the phonons were calculated, can hide a weak charge-density wave. For the sums over the Fermi surface, the phonons and their coupling were interpolated onto a much denser mesh."], "caution": "Some of these results are doubtful; see the notes after them.", "values": {"resistivity_300K_microohm_cm": null}, "structure": {"cell": {"a": 4.113, "c": 10.503}, "sites": [["Y", "2a", 0, 0, 0], ["Zn", "2a", 0, 0, 0.3829], ["Zn", "4b", 0, 0.5, 0.2497], ["Ga", "2a", 0, 0, 0.6111]], "relaxed_in": "r²SCAN", "starting_structure": "a calculated one from the Alexandria database"}, "ground_state": {"method": "r²SCAN", "program": "dft", "energy_above_hull_meV_per_atom": 6, "magnetic_order": "none"}, "notes_on_the_results": {"notes": ["No value is given. Its Fermi surface has features that are too fine for the mesh. There were 3 runs, in which the phonons' mesh, the k-points and the Fermi surface's mesh stood for supercells of the following widths. At 12, 35 and 93 Å, the Fermi surface wasn't well resolved, and λ was 0.39. At 12, 35 and 140 Å, the same happened. At 12, 35 and 186 Å, the same happened. No larger mesh was tried, by our limits on a calculation's memory and time.", "The run's numbers follow all the same. They may be far off.", "By the Boltzmann equation, phonons give a perfect crystal 12.3 μΩ cm at 300 K, as the inverse of its mean conductivity. It is 13.0 in the plane of a and b, and 11.2 along c.", "Carriers, in r²SCAN: a plasma energy of 6.12 eV, 0.36 states per eV per atom at the Fermi level, and a root mean square speed of 0.85 × 10⁶ m/s. The plasma energy is a root mean square over directions. It is 5.82 in the plane of a and b, and 6.69 along c. The density of states is averaged over much less than 0.1 eV, and a mean over that range differs from it.", "Scattering: λ = 0.39, and λ_tr = 0.44 with each collision counted by how much it turns the current. Half of λ_tr comes from phonons under 13.7 meV. The lifetime, by Drude's formula, is 10.6 fs.", "In μΩ cm, the resistivity is 1207 λ_tr over the square of the plasma energy in eV, times 0.97 for how fully 300 K excites the phonons, and times 0.90 for the rest: the current favours the states that scatter least, and the bands change within kT of the Fermi level. With only the temperature and the phonons' excitation changed, as in Ziman's formula, it rises by 0.354% per K at 300 K, and falls to 2.21 μΩ cm at 77 K, where that formula errs high. Half of the resistivity at 77 K comes from phonons under 12.0 meV.", "The mean free path, weighted by the current, is 10.9 nm. A square wire 8 nm wide along c, the best of three directions at right angles, would have 21.1 μΩ cm, if its walls scatter every electron diffusely. Wires in other directions may differ: in our two tests on cubic metals, they gave up to 7% more in NiAl, and about twice as much in ReO₃.", "By Drude's formula, the resistivity is scaled from the plasma energy on the Fermi surface's mesh to the converged one. The mean free path isn't scaled, and its change with the mesh isn't given. With an eighth of the points on the mesh for the Fermi surface, the resistivity comes out within 1%, and the wire's differs by under 1%. The density of states on the mesh for the Fermi surface is 10% above the converged one, so λ is probably about as much too high. The figure that is given for the states at the Fermi level is the converged one, and not the mesh's. These numbers are from the run at 12, 35 and 186 Å. At q = (0.5, 0, 0.5) in the reciprocal axes of the cell that is given, where a distortion would double the primitive cell, the phonons are merely interpolated, so an instability there could be missed."], "on_the_method": {"known_error": "In our tests it gave 0.35 to 1.6 times the measured resistivities of 37 compounds, and typically 0.85 times. Those runs had passed the checks that this one failed."}}, "run_times": {"this_property": ["r²SCAN single point, 2 runs (5 atoms): 6 s (128 k-points) and 11 s (972 k-points) on 4 vCPUs (Intel Xeon).", "r²SCAN relaxation, 2 runs (5 atoms, 5 steps): 15 s (512 k-points) and 19 s (972 k-points) on 4 vCPUs (Intel Xeon).", "r²SCAN DFPT electron–phonon coupling with its ground state, Boltzmann resistivity and Eliashberg equations (5 atoms, 432 k-points, 16-point q-mesh, 8,192-point fine k- and q-mesh): 91 min on 16 vCPUs (Intel Xeon).", "r²SCAN DFPT electron–phonon coupling with its ground state, Boltzmann resistivity and Eliashberg equations, 2 runs (5 atoms, 432 k-points, 16-point q-mesh): 49 min (27,648-point fine k- and q-mesh) and 62 min (65,536-point fine k- and q-mesh) on 60 vCPUs (Intel Xeon).", "Together these used 135 vCPU-hours."]}}